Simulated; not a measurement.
{"formula": "LiTmSiO4", "space_group": "Pnma", "property": "band gap", "method": {"name": "HSE06, without phonons or spin–orbit coupling", "program": "our DFT code"}, "notes": ["Real 4f levels can lie within the gap, and absorb light below it.", "Coordinates of k are in the reciprocal axes of the conventional cell.", "The remaining notes are on the crystal's structure and ground state.", "A real form can lie above another if it is made at high pressure or temperature. DFT can also misrank two forms, as r²SCAN puts rutile above anatase, and hcp Co above bcc.", "Tm is calculated as trivalent, with its 4f electrons held in the core, so their moment and levels are left out. Its PAW file is pslibrary's, regenerated with an added f projector that was set by agreement with VASP.", "Tm's empty 4f level may really lie below the conduction band, and narrow the gap."], "values": {"band_gap_eV": 6.68, "gap_type": "indirect", "valence_top_at": "zone-boundary point k = (0.5, 0, 0.5)", "conduction_bottom_at": "Γ", "least_direct_gap_eV": 6.73, "least_direct_gap_at": "Γ"}, "structure": {"cell": {"a": 10.71, "b": 6.21, "c": 4.88}, "sites": [["Li", "4a", 0, 0, 0], ["Tm", "4c", 0.2232, 0.25, 0.4761], ["Si", "4c", 0.413, 0.25, 0.9138], ["O", "4c", 0.052, 0.25, 0.7166], ["O", "4c", 0.4037, 0.25, 0.2423], ["O", "8d", 0.1621, 0.5455, 0.2706]], "relaxed_in": "r²SCAN", "starting_structure": "a calculated one from the Materials Project"}, "ground_state": {"method": "r²SCAN", "program": "our DFT code", "energy_above_hull_meV_per_atom": 9, "band_gap_eV": 5.6, "magnetic_order_without_4f_moments": "none"}, "notes_on_the_results": {"notes": ["The remaining notes are on the crystal's structure and ground state.", "The crystal lies 9 meV per atom above another structure of this formula, one built by analogy with a form of LiYSiO₄, in space group P2_1/c."], "on_the_method": {"known_error": "In our tests on 19 crystals other than halides to which it gave over 6 eV, HSE06 missed the measured gap, mostly an edge of absorption, by 0.65 eV on average, and was usually too narrow."}}, "run_times": {"this_property": ["Our DFT code, HSE06 single point with band energies (28 atoms, 18 k-points, bands at 6 k-points): 2.2 min on 16 vCPUs (AMD EPYC)."]}}